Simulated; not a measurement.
{"formula": "Fe2Sn3", "space_group": "P-4c2", "property": "plasma frequency and Fermi velocity", "method": {"name": "r²SCAN", "program": "The DFT code and BoltzTraP2 26.3.1", "known_error": "In our tests on 28 metals, its plasma frequencies missed the measured ones by 13% in the median and were mostly too high, most of all in the magnets Fe and FeSn, at 1.7 and 2.6 times the measured."}, "notes": ["BoltzTraP2 interpolated the bands from 147 irreducible k-points. The sums over the Fermi surface are at 300 K, without spin–orbit coupling. The plasma frequency is Drude's, unscreened. All electrons are taken to have one mean free path λ, which isn't calculated. Correlations that make electrons heavier are left out.", "These are the figures of the magnetic order that is given, and can change much with that order.", "The remaining notes are on the crystal's structure and ground state.", "r²SCAN puts the magnetic metals Cr, Fe and Co too low in energy beside many of their compounds, so one that has been made can seem unstable, most of all where that element is among its competing phases. r²SCAN puts grey tin, the reference for Sn, about 0.1 eV per atom too far below white tin, the metal (against the real difference in Mehl et al., arXiv:2010.07168). So a metal's formation energy can be about 0.1 eV too high for each Sn atom, as our fit to measured intermetallics also finds, with a wide scatter. That changes its energy above the hull only where elemental Sn is a competing phase.", "r²SCAN can give a metal moments that are too large, or that the real one lacks, and can choose the wrong order."], "caution": "Some of these results are doubtful; see the notes after them.", "values": {"plasma_frequency_eV": 0.52, "rms_fermi_velocity_1e5_m_per_s": 1.76, "resistivity_times_mean_free_path_1e-16_ohm_m2": 340, "lowest_plasma_frequency_eV": 0.46, "highest_plasma_frequency_eV": 0.55, "resistivity_times_mean_free_path_along_best_axis_1e-16_ohm_m2": 319, "resistivity_times_mean_free_path_along_worst_axis_1e-16_ohm_m2": 391, "spin_polarisation_of_current_percent": 4}, "structure": {"cell": {"a": 6.192, "c": 9.928}, "sites": [["Fe", "2a", 0, 0, 0.25], ["Fe", "2d", 0.5, 0.5, 0], ["Fe", "4i", 0, 0.5, 0.1249], ["Sn", "4e", 0.3164, 0.3164, 0.25], ["Sn", "8j", 0.1629, 0.277, 0.9159]], "relaxed_in": "r²SCAN", "starting_structure": "a guess, made by putting other elements into a known structure and scaling its cell"}, "ground_state": {"method": "r²SCAN", "program": "dft", "energy_above_hull_meV_per_atom": 273, "magnetic_order": "ferrimagnetic"}, "notes_on_the_results": {"notes": ["The plasma frequency is 0.55 eV in the ab plane and 0.46 along c, with a root mean square of 0.52.", "The resistivity times λ is 319 × 10⁻¹⁶ Ω m² in the ab plane and 391 along c, with a harmonic mean of 340.", "The mean plasma frequency is 0.36 eV for the spin of the positive moments and 0.38 eV for the spin of the negative moments, which add in squares. In these sums the two spins have 0.03 and 0.03 states per eV and atom, with root-mean-square velocities of 1.74 and 1.78 × 10⁵ m/s. With one relaxation time, the current's spin polarisation is 4%, in favour of the spin of the negative moments.", "In this method it has few carriers, whose number rests on a slight overlap of the bands, so these figures are only rough."]}, "run_times": {"this_property": ["r²SCAN single point with band energies, 5 runs (20 atoms, 256 k-points, spin-polarised): from 64 s (bands at 30 k-points) to 4.3 min (bands at 320 k-points) on 16 vCPUs (AMD EPYC), summing to 12 min.", "BoltzTraP2, band interpolation and Boltzmann transport, 3 runs (20 atoms): from 3 s (16 bands, 30 irreducible k-points) to 4 s (19 bands, 147 irreducible k-points) on 4 vCPUs (Intel Xeon), summing to 11 s.", "Together these used 3.3 vCPU-hours."]}}